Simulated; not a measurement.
{"formula": "K5NaO3", "space_group": "C2/m", "property": "band gap", "method": {"name": "HSE06, without phonons or spin–orbit coupling, but for the values that name the coupling", "program": "dft", "known_error": "In our tests on 150 semiconductors to which it gave 1 to 4 eV, HSE06 missed the measured gap by 0.3 eV on average, and was up to about 1 eV too narrow in ionic ones."}, "notes": ["HSE06's band edges were sought on its k-mesh, at points where the ground state's bands lie at or near their edges, and where its own levels pointed to a narrower gap. So a place that symmetry doesn't fix is usually taken from those bands, and is only rough.", "Coordinates of k are in the reciprocal axes of the conventional cell."], "values": {"band_gap_eV": 1.95, "gap_type": "indirect", "valence_top_at": "near k = (0.28, 0.5, 0.29)", "conduction_bottom_at": "Γ", "least_direct_gap_eV": 1.98, "least_direct_gap_at": "Γ", "band_gap_with_spin_orbit_eV": 1.95}, "structure": {"cell": {"a": 11.659, "b": 8.61, "c": 8.834, "beta": 107.68}, "sites": [["K", "4g", 0, 0.3026, 0], ["K", "4i", 0.2283, 0, 0.0558], ["K", "4i", 0.46, 0, 0.6458], ["K", "8j", 0.1892, 0.1792, 0.6347], ["Na", "4i", 0.0822, 0, 0.2889], ["O", "2a", 0, 0, 0], ["O", "2c", 0, 0, 0.5], ["O", "4i", 0.296, 0, 0.3756], ["O", "4i", 0.3399, 0, 0.8435]], "relaxed_in": "r²SCAN", "starting_structure": "a calculated one from the Alexandria database"}, "ground_state": {"method": "r²SCAN", "program": "dft", "energy_above_hull_meV_per_atom": 88, "band_gap_eV": 1.07, "magnetic_order": "none"}, "notes_on_the_results": {"notes": ["Spin–orbit coupling doesn't change the gap in r²SCAN on this structure, and so is taken not to change HSE06's."]}, "run_times": {"this_property": ["HSE06 single point with band energies (18 atoms, 45 k-points, bands at 6 k-points): 24 s on 32 vCPUs (Intel Xeon).", "r²SCAN+SOC single point with band energies (18 atoms, 24 k-points, with a search for the band edges over many further k-points): 26 s on 16 vCPUs (Intel Xeon).", "Together these used 20 vCPU-minutes.", "Of these, the runs added for a study of the band edges with spin–orbit coupling (methods run: r²SCAN+SOC) used 6.9 vCPU-minutes.", "A calculation may also rest on runs that weren't added for it."]}}